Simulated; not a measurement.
{"formula": "NbOI3", "space_group": "C2", "property": "infrared spectrum", "method": {"name": "r²SCAN+rVV10, from the harmonic vibrations at Γ and the Born charges, with the response to a field in r²SCAN", "program": "dft", "known_error": "In our tests of r²SCAN on 200 measured infrared and Raman lines of 41 crystals, half of the frequencies were within 1.6% and nine in ten within 7%, soft ones worst, but no intensity was compared with a measurement."}, "notes": ["By symmetry, the optical modes are 14A + 13B, seen in both Raman and infrared spectra.", "Only a few kinds of bond are examined in naming a mode's motion, so it may also stretch others.", "The lines are at their harmonic, transverse frequencies. Stability away from Γ wasn't calculated. Intensities are areas, averaged over directions and for a mole of the formula as it's written. A relative one has the largest as 100. Brackets give the direction of the field that is absorbed. Only the main shares of the kinetic energy are given.", "The values leave out spin–orbit coupling."], "caution": "The crystal's structure or ground state is in some doubt; see the notes after the results.", "structure": {"cell": {"a": 14.592, "b": 3.929, "c": 12.611, "beta": 120.01}, "sites": [["Nb", "4c", 0.1238, 0, 0.1963], ["O", "4c", 0.1176, 0.5421, 0.1869], ["I", "4c", 0.1048, 0.0567, 0.9548], ["I", "4c", 0.1082, 0.0491, 0.3974], ["I", "4c", 0.1671, 0.5501, 0.7093]], "relaxed_in": "r²SCAN+rVV10", "starting_structure": "a calculated one from the Materials Project"}, "values": {"infrared_active_lines": 27, "strongest_line_cm-1": 576, "its_intensity_km_per_mol": 3700, "total_intensity_km_per_mol": 4481, "highest_polar_longitudinal_frequency_cm-1": 727, "lines": [{"frequency_cm-1": 34, "symmetry": "A (∥ b)", "relative_intensity": 0, "raman_active": true, "kinetic_energy": "I 71%, Nb 25%"}, {"frequency_cm-1": 36, "symmetry": "B (⊥ b)", "relative_intensity": 0, "raman_active": true, "kinetic_energy": "I 83%"}, {"frequency_cm-1": 48, "symmetry": "A (∥ b)", "relative_intensity": 0, "raman_active": true, "kinetic_energy": "I 93%"}, {"frequency_cm-1": 52, "symmetry": "B (⊥ b)", "relative_intensity": 0, "raman_active": true, "kinetic_energy": "I 97%"}, {"frequency_cm-1": 56, "symmetry": "B (⊥ b)", "relative_intensity": 0, "raman_active": true, "kinetic_energy": "I 97%"}, {"frequency_cm-1": 57, "symmetry": "A (∥ b)", "relative_intensity": 0, "raman_active": true, "kinetic_energy": "I 99%"}, {"frequency_cm-1": 58, "symmetry": "A (∥ b)", "relative_intensity": 0, "raman_active": true, "kinetic_energy": "I 99%"}, {"frequency_cm-1": 59, "symmetry": "B (⊥ b)", "relative_intensity": 0, "raman_active": true, "kinetic_energy": "I 100%"}, {"frequency_cm-1": 65, "symmetry": "A (∥ b)", "relative_intensity": 0, "raman_active": true, "kinetic_energy": "I 94%"}, {"frequency_cm-1": 70, "symmetry": "A (∥ b)", "relative_intensity": 0, "raman_active": true, "kinetic_energy": "I 69%, Nb 25%"}, {"frequency_cm-1": 71, "symmetry": "B (⊥ b)", "relative_intensity": 0, "raman_active": true, "kinetic_energy": "I 90%"}, {"frequency_cm-1": 103, "symmetry": "B (⊥ b)", "relative_intensity": 0, "raman_active": true, "kinetic_energy": "Nb 69%, I 24%"}, {"frequency_cm-1": 104, "symmetry": "A (∥ b)", "relative_intensity": 1, "raman_active": true, "kinetic_energy": "Nb 63%, I 31%"}, {"frequency_cm-1": 110, "symmetry": "B (⊥ b)", "relative_intensity": 0, "raman_active": true, "kinetic_energy": "I 93%"}, {"frequency_cm-1": 112, "symmetry": "A (∥ b)", "relative_intensity": 0, "raman_active": true, "kinetic_energy": "I 97%"}, {"frequency_cm-1": 139, "symmetry": "A (∥ b)", "relative_intensity": 0, "raman_active": true, "kinetic_energy": "I 86%"}, {"frequency_cm-1": 143, "symmetry": "B (⊥ b)", "relative_intensity": 0, "raman_active": true, "kinetic_energy": "I 83%, Nb 15%"}, {"frequency_cm-1": 204, "symmetry": "B (⊥ b)", "relative_intensity": 5, "raman_active": true, "kinetic_energy": "Nb 51%, I 42%"}, {"frequency_cm-1": 207, "symmetry": "A (∥ b)", "relative_intensity": 0, "raman_active": true, "kinetic_energy": "Nb 50%, I 42%"}, {"frequency_cm-1": 219, "symmetry": "A (∥ b)", "relative_intensity": 0, "raman_active": true, "kinetic_energy": "Nb 39%, I 39%, O 22%"}, {"frequency_cm-1": 219, "symmetry": "B (⊥ b)", "relative_intensity": 3, "raman_active": true, "kinetic_energy": "Nb 44%, I 34%, O 22%"}, {"frequency_cm-1": 275, "symmetry": "B (⊥ b)", "relative_intensity": 5, "raman_active": true, "kinetic_energy": "O 86%"}, {"frequency_cm-1": 283, "symmetry": "A (∥ b)", "relative_intensity": 0, "raman_active": true, "kinetic_energy": "O 85%"}, {"frequency_cm-1": 299, "symmetry": "A (∥ b)", "relative_intensity": 0, "raman_active": true, "kinetic_energy": "O 70%, Nb 29%"}, {"frequency_cm-1": 304, "symmetry": "B (⊥ b)", "relative_intensity": 4, "raman_active": true, "kinetic_energy": "O 72%, Nb 27%"}, {"frequency_cm-1": 575, "symmetry": "B (⊥ b)", "relative_intensity": 1, "raman_active": true, "kinetic_energy": "O 90%", "motion": "stretches Nb–O"}, {"frequency_cm-1": 576, "symmetry": "A (∥ b)", "relative_intensity": 100, "raman_active": true, "kinetic_energy": "O 90%", "motion": "stretches Nb–O"}]}, "ground_state": {"method": "r²SCAN+rVV10", "program": "dft", "energy_above_hull_meV_per_atom": 1, "magnetic_order": "none"}, "notes_on_the_results": {"notes": ["The Born charges, as means over directions and each element's atoms, are 5.63 for Nb, −3.03 for O and −0.87 for I. A line's dipole needn't follow from the mean Born charges, since their principal values run from 4.52 to 7.58 for Nb, from −7.24 to −0.68 for O and from −2.26 to −0.04 for I.", "The remaining notes are on the crystal's structure and ground state.", "At its size, the gap in r²SCAN+rVV10 is typically 20 to 40% too narrow, by our tests, and can be under half the real one."]}, "run_times": {"this_property": ["r²SCAN+rVV10 finite-difference Γ-point phonons with their ground state (10 atoms, 108 k-points): 3.5 min on 16 vCPUs (AMD EPYC).", "r²SCAN DFPT permittivity and Born charges with their ground state (10 atoms, 108 k-points, further k-points of its own for the field's response): 50 s on 16 vCPUs (AMD EPYC).", "Together these used 70 vCPU-minutes."]}}